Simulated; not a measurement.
{"formula": "Hf2TaIr", "space_group": "P4/mmm", "property": "optical response and colour of a metal", "method": {"name": "r²SCAN", "program": "dft", "known_error": "In our tests on 21 metals, its reflectance near 633 nm missed the measured one by 4 percentage points in the median, but by 19 to 28 in copper, TiN and AuAl₂, and in an earlier test by 38 in VN."}, "notes": ["The spectrum is that of independent particles, without local fields or spin–orbit coupling. The free electrons' damping isn't calculated, but taken as 0.1 eV. The transitions between bands are smeared by 0.1 eV, and their lifetimes, which would smooth peaks and dips, are left out.", "A reflectance is a flat surface's at normal incidence, and the colour is that of its mirror reflection in daylight. They and ε are means over polarisations. The film is free-standing and has that mean ε, and the sunlight is AM1.5G. The sphere is far smaller than the wavelength, and a value for a range is a mean over photon energy.", "The lowest plasmon is taken as the first energy at which ε₁ rises through zero with an ε₂ under 2, or under 5 if that zero is sharp. The strongest peak of energy loss can lie far higher. Over 8 eV ε₁ often grazes zero, so the plasmon can be many eV wide, and another zero could have counted. Its energy hasn't been tested against measurement."], "values": {"unscreened_plasma_energy_of_free_electrons_eV": 4.89, "least_unscreened_plasma_energy_over_polarisations_eV": 3.19, "polarisation_of_plasmon_and_onset": "across c", "lowest_plasmon_eV": 19.5, "interband_onset_eV": null, "reflectance_percent": {"450 nm": 44, "550 nm": 53, "633 nm": 60, "650 nm": 62}, "permittivity_at_633_nm": {"ε1": -4.9, "ε2": 16}, "interband_ε2": {"0.5 eV": 85, "0.75 eV": 61, "1 eV": 42, "1.25 eV": 33, "1.5 eV": 28, "2 eV": 15, "3 eV": 13, "5 eV": 13}, "plasmonic_quality_−ε1/ε2_at_633_nm": 0.31, "colour_CIELAB": {"L*": 78, "a*": 2, "b*": 9, "C*": 10}, "sunlight_absorbed_by_an_opaque_piece_percent": 38, "daylight_through_a_10_nm_film_percent": 30, "width_of_hyperbolic_range_eV": 0.0, "absorption_of_a_small_sphere_in_water_um2_per_um3": {"400 to 700 nm": 17, "700 to 1350 nm": 4.2}, "mean_interband_ε2_from_800_to_2500_nm": 47}, "structure": {"cell": {"a": 3.267, "c": 6.951}, "sites": [["Hf", "2g", 0, 0, 0.2656], ["Ta", "1c", 0.5, 0.5, 0], ["Ir", "1d", 0.5, 0.5, 0.5]], "relaxed_in": "r²SCAN", "starting_structure": "a calculated one from the Alexandria database"}, "ground_state": {"method": "r²SCAN", "program": "dft", "energy_above_hull_meV_per_atom": 113, "magnetic_order": "none"}, "notes_on_the_results": {"notes": ["The free electrons' plasma energy is 4.89 eV (5.5 across c and 3.2 along c). The plasmon is given for light polarised across c, where the crystal conducts best. That polarisation's ε₁ first rises through zero at 2.77 eV, but with an ε₂ of 11 that is too damped to count as a plasmon. The lowest zero that is sharp, or has little loss, is the plasmon at 19.50 eV.", "Up to 8 eV, the mean ε₂ of the transitions between bands has local peaks of 15 at 3.2 eV and 14 at 5.2 eV. For light polarised across c, the ε₂ of the transitions between bands is already over 1 at 0.3 eV, the lowest energy that is looked at, so no onset is given. A clear window, in which it stays under 1 just above the plasmon, is looked for only where the plasmon lies under 5 eV.", "At 633 nm, by axis, ε is −10 + 14i across c and 5.9 + 19i along c. Depending on the polarisation, it reflects 66% across c and 49% along c, a contrast of 17 points.", "The absorption of a small sphere of it in water has no strong, clear peak between 0.5 and 5 eV, but rises to 35 μm² per μm³ by 5 eV. The sphere's plasmon needs ε₁ near −3.5 and a small ε₂.", "From 1.27 eV to 2.77 eV, ε₁ is negative for one polarisation and positive for another, and that is the widest of several such stretches. But to count as hyperbolic it has to be larger in size than ε₂ in both, and no such range is 0.05 eV wide. Within that stretch it comes nearest at 2.29 eV, where ε is −4.6 + 12i across c and 7.0 + 18i along c."]}, "run_times": {"this_property": ["r²SCAN single point with independent-particle optics (4 atoms, 784 k-points, 196-point k-mesh for the optics, 86 bands, k·p interpolation between the k-points): 39 s on 4 vCPUs (Intel Xeon)."]}}